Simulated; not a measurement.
{"formula": "Ag3CuRh2O6", "space_group": "C2/m", "property": "band gap", "method": {"name": "HSE06, without phonons or spin–orbit coupling", "program": "dft", "known_error": "In our tests on nine magnetic oxides of copper, HSE06's gap was always wider than the measured one, by 1.4 eV on average."}, "notes": ["Whether the gap is direct is judged in the zone of the magnetic cell, which is twice as large as the crystal's primitive cell and folds its bands.", "The remaining notes are on the crystal's structure and ground state.", "Without a U, r²SCAN can turn an insulating oxide or halide with moments into a metal.", "r²SCAN can give a metal moments that are too large, or that the real one lacks, and can choose the wrong order."], "values": {"band_gap_eV": 0.9, "gap_type": "indirect", "least_direct_gap_eV": 1.2}, "structure": {"cell": {"a": 5.265, "b": 9.118, "c": 6.454, "beta": 105.86}, "sites": [["Ag", "2a", 0, 0, 0], ["Ag", "4g", 0, 0.3324, 0], ["Cu", "2d", 0, 0.5, 0.5], ["Rh", "4h", 0, 0.1667, 0.5], ["O", "4i", 0.1135, 0, 0.3373], ["O", "8j", 0.1117, 0.3337, 0.3371]], "relaxed_in": "r²SCAN", "starting_structure": "a calculated one, made by putting other elements into a structure from the Materials Project or the Crystallography Open Database and relaxing it with the learned potential PET-OMat"}, "ground_state": {"method": "r²SCAN", "program": "dft", "energy_above_hull_meV_per_atom": 0, "band_gap_eV": 0.0, "magnetic_order": "antiferromagnetic"}, "notes_on_the_results": {"notes": ["The structure was relaxed as a metal's, since r²SCAN leaves it no gap."]}, "run_times": {"this_property": ["HSE06 single point with band energies, 2 runs (24 atoms, 48 k-points, bands at 5 k-points, spin-polarised): 1.7 to 2.0 min each on 16 vCPUs (AMD EPYC).", "PBEsol+U single point, 6 runs (24 atoms, 12 k-points, spin-polarised): 10 to 18 s each on 4 vCPUs (AMD EPYC), summing to 83 s.", "PBEsol+U search for the lowest filling of the orbitals (24 atoms, 12 k-points, spin-polarised, light settings): 11 s on 4 vCPUs (AMD EPYC).", "Together these used 65 vCPU-minutes."]}}